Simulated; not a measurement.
{"property": "how strain changes a point defect's energies", "host": "rock-salt TaC", "formula": "TaC", "defect": "Cu on a site of Ta", "symbol": "Cu_Ta", "method": "Plane-wave PAW DFT, in a supercell of 128 sites with 6×6×6 k-points, Methfessel–Paxton smearing of 0.2 eV and the defect's own symmetry, at 0 K and without vibrations, dispersion or spin–orbit coupling. It started on that site and was rattled and relaxed, and no other site was searched. PBEsol relaxed the atoms to 0.005 eV/Å without strain, and to 0.01 at each strain of the series. r²SCAN and RPBE each moved the atoms again, without strain. Each method has its own lattice and elastic constants, and its cutoff's middle is 390 eV in PBEsol, 450 eV in r²SCAN and 390 eV in RPBE. Each relaxed cell was searched for lower electronic states of that symmetry. A strained one starts from the unstrained structure and magnetic order, so another form may come lower under strain. Dipoles come from the stress less the perfect supercell's, averaged over the defect's own symmetry.", "known_error": "On about 4×4×4 k-points the main method (PBEsol, or RPBE in Fe, Co and Ni) missed 63 measured volumes of solutes and vacancies in elemental metals by just over 25% of their mean size on average, with every clear sign right, which narrowly fails a mark that was set beforehand. It was worst in iron and for both vacancies that were checked, whose contractions came out about twice the measured ones. No compound was checked. The series' departures from straight lines depend on the k-mesh, and are unsure.", "definitions": "Strain and stress are positive in tension. The conventional cell's a lies along x and its b in the plane of x and y, and tensors are listed as xx, yy, zz, yz, xz and xy. The elastic dipole is minus the formation energy's slope in the strain, with the atoms' chemical potentials fixed. The relaxation volume is that energy's slope in the pressure, where 1 Å³ is 6.24 meV/GPa. It's the crystal's change of volume at a fixed number of sites. An atom's listed neighbours are only its nearest, and may leave out bonds that are over about a tenth longer. Under biaxial strain the crystal is a film on the named plane with a free face, and under uniaxial stress a bar along the named direction with free sides, both by linear elasticity.", "notes": [], "host_crystal": {"space_group": "Fm-3m", "a_b_c_Å": {"PBEsol": [4.439, 4.439, 4.439], "r²SCAN": [4.462, 4.462, 4.462], "RPBE": [4.495, 4.495, 4.495]}, "volume_per_atom_Å3": {"PBEsol": 10.93, "r²SCAN": 11.1, "RPBE": 11.36}, "bulk_modulus_GPa": {"PBEsol": 341, "r²SCAN": 336, "RPBE": 310}, "elastic_constants_in_PBEsol_GPa": {"C11": 774, "C12": 125, "C44": 185}}, "structure_in_PBEsol": {"point_group_within_0.04_Å": "3m", "in_words": "One Cu has 3 C at 2.09 Å, and lies 0.33 Å from a site of Ta, which in the perfect crystal has 6 neighbours at a mean 2.22 Å.", "nearest_atoms_Å": ["Cu 0.00 0.00 0.00", "C -0.19 2.07 -0.19", "C 2.07 -0.19 -0.19", "C -0.19 -0.19 2.07"]}, "Bader_charges_and_volumes_in_PBEsol": "Cu +0.61 e and 9.5 Å³; the perfect host's C -1.86 e and 10.9 Å³; the perfect host's Ta +1.86 e and 10.9 Å³", "elastic_dipole_eV": {"PBEsol": [-1.4, -1.4, -1.4, 0.4, 0.4, 0.4], "r²SCAN": [-0.8, -0.8, -0.8, 0.3, 0.3, 0.3], "RPBE": [-0.5, -0.5, -0.5, 0.3, 0.3, 0.3]}, "relaxation_volume_Å3": {"PBEsol": -0.6, "r²SCAN": -0.4, "RPBE": -0.2}, "slopes_of_the_formation_energy": {"meV_per_%_of_biaxial_strain": {"(0 0 1)": {"PBEsol": 23, "r²SCAN": 13, "RPBE": 8}}, "meV_per_%_of_strain_under_uniaxial_stress": {"[1 0 0]": {"PBEsol": 10, "r²SCAN": 5, "RPBE": 3}}}, "agreement_of_the_methods": "Each of the defect's volumes and slopes has 3 methods. Of the 2 that aren't close to zero, they agree on every sign, and their range is a median 67% of the largest size.", "series_in_PBEsol": {"hydrostatic_pressure": {"volume_change_%": [-1.5, 0.0, 1.5], "pressure_GPa": [5.29, 0.0, -4.95], "defect": {"change_in_formation_energy_meV": [-27, 0, 15], "mean_distance_from_Cu_to_its_3_nearest_C_Å": [2.101, 2.091, 2.083]}}, "biaxial_strain_on_(0 0 1)": {"strain_%": [-2.0, -1.0, 0.0, 1.0, 2.0], "stress_GPa": [-19.39, -9.12, 0.0, 8.07, 15.18], "volume_change_per_unit_strain": 1.68, "defect": {"change_in_formation_energy_meV": [-172, -57, 0, -6, -60], "mean_distance_from_Cu_to_its_3_nearest_C_Å": [2.139, 2.162, 2.091, 2.12, 2.114]}}, "uniaxial_stress_along_[1 0 0]": {"strain_%": [-1.0, 0.0, 1.0], "stress_GPa": [-7.78, 0.0, 7.0], "volume_change_per_unit_strain": 0.72, "defect": {"change_in_formation_energy_meV": [-30, 0, -8], "mean_distance_from_Cu_to_its_3_nearest_C_Å": [2.113, 2.091, 2.098]}}}, "run_times": ["PBEsol relaxation, in the DFT code (128 atoms): 71 s on 32 vCPUs (AMD EPYC).", "PBEsol relaxation and search for lower states of the perfect supercell, in the DFT code (128 atoms): 142 s on 32 vCPUs (Intel Xeon).", "PBEsol relaxation and search for lower states, in the DFT code (128 atoms): 791 s on 32 vCPUs (AMD EPYC).", "PBEsol relaxations and searches for lower states under strain of the perfect supercell, in the DFT code, 3 runs (128 atoms): 517 to 1,836 s each on 32 vCPUs (AMD EPYC, Intel Xeon).", "PBEsol relaxations and searches for lower states under strain, in the DFT code, 3 runs (128 atoms): 1,812 to 6,590 s each on 32 vCPUs (AMD EPYC).", "PBEsol relaxations and searches for lower states under strain, in the DFT code, in which at least one calculation stopped for want of memory, 2 runs (128 atoms): 713 to 1,117 s each on 32 vCPUs (AMD EPYC, Intel Xeon).", "r²SCAN relaxation and search for lower states of the perfect supercell, in the DFT code (128 atoms): 193 s on 32 vCPUs (AMD EPYC).", "r²SCAN relaxation and search for lower states, in the DFT code (128 atoms): 1,857 s on 32 vCPUs (AMD EPYC 9755).", "RPBE relaxation and search for lower states of the perfect supercell, in the DFT code (128 atoms): 167 s on 32 vCPUs (Intel Xeon).", "RPBE relaxation and search for lower states, in the DFT code (128 atoms): 1,186 s on 32 vCPUs (AMD EPYC 9755)."]}